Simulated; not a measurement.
{"formula": "K3Pd2O4", "space_group": "Cmcm", "property": "plasma frequency and Fermi velocity", "method": {"name": "r²SCAN", "program": "The DFT code and BoltzTraP2 26.3.1", "known_error": "In our tests on 28 metals, its plasma frequencies missed the measured ones by 13% in the median and were mostly too high, most of all in the magnets Fe and FeSn, at 1.7 and 2.6 times the measured."}, "notes": ["BoltzTraP2 interpolated the bands from 320 irreducible k-points. The sums over the Fermi surface are at 300 K, without spin–orbit coupling. The plasma frequency is Drude's, unscreened. All electrons are taken to have one mean free path λ, which isn't calculated. Correlations that make electrons heavier are left out.", "These are the figures of the magnetic order that is given, and can change much with that order.", "The remaining notes are on the crystal's structure and ground state.", "Without a U, r²SCAN can turn an insulating oxide or halide with moments into a metal.", "r²SCAN can give a metal moments that are too large, or that the real one lacks, and can choose the wrong order."], "caution": "Some of these results are doubtful; see the notes after them.", "values": {"plasma_frequency_eV": 0.44, "rms_fermi_velocity_1e5_m_per_s": 0.65, "resistivity_times_mean_free_path_1e-16_ohm_m2": 190, "lowest_plasma_frequency_eV": 0.13, "highest_plasma_frequency_eV": 0.67, "resistivity_times_mean_free_path_along_best_axis_1e-16_ohm_m2": 96.7, "resistivity_times_mean_free_path_along_worst_axis_1e-16_ohm_m2": null, "spin_polarisation_of_current_percent": -100}, "structure": {"cell": {"a": 6.128, "b": 9.184, "c": 11.292}, "sites": [["K", "4c", 0, 0.2856, 0.25], ["K", "8f", 0, 0.3533, 0.5675], ["Pd", "4a", 0, 0, 0], ["Pd", "4c", 0, 0.9211, 0.25], ["O", "16h", 0.2121, 0.0848, 0.6145]], "relaxed_in": "r²SCAN", "starting_structure": "a calculated one from the Materials Project"}, "ground_state": {"method": "r²SCAN", "program": "dft", "energy_above_hull_meV_per_atom": 0, "magnetic_order": "ferromagnetic", "kind_of_order_is_decided_in_this_method": false}, "notes_on_the_results": {"notes": ["The plasma frequency is 0.67 eV along c, 0.34 along a and 0.13 along b, with a root mean square of 0.44.", "The resistivity times λ is 96.7 × 10⁻¹⁶ Ω m² along c, 215 along a and 1200 along b, with a harmonic mean of 190. A product of over 999 isn't given as a value, since it is only rough, and the k-mesh's noise can make it far too low.", "The mean plasma frequency is 0.00 eV for the majority spin and 0.44 eV for the minority spin, which add in squares. In these sums the two spins have 0.00 and 0.31 states per eV and atom. With one relaxation time, the current's spin polarisation is 100%, in favour of the minority spin.", "A plasma frequency under 0.2 eV may be mostly the k-mesh's noise.", "The remaining notes are on the crystal's structure and ground state.", "The magnetic order is undecided, since the lowest states are too close to rank with confidence."]}, "run_times": {"this_property": ["r²SCAN single point with band energies, 5 runs (18 atoms, 288 k-points, spin-polarised): from 38 s (bands at 60 k-points) to 68 s (bands at 320 k-points) on 16 vCPUs (AMD EPYC), summing to 4.4 min.", "BoltzTraP2, band interpolation and Boltzmann transport, 3 runs (18 atoms, 10 bands): from 3 s (129 irreducible k-points) to 4 s (320 irreducible k-points) on 4 vCPUs (AMD EPYC), summing to 11 s.", "Together these used 72 vCPU-minutes."]}}